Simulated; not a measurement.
{"material": "Fm-3m Co₂MnSn(100) on Cmcm ZrSi(010)", "family": "joints between two conductors", "design": {"substrate": "ZrSi", "film": "Co2MnSn", "fit": 1}, "method": "One abrupt interface between two stoichiometric slabs in vacuum, at 0 K, with the film strained to the substrate. Indices are on the axes of each space group's standard setting. Each crystal was relaxed beforehand in r²SCAN+rVV10 in VASP. The learned potential PET-MAD ranked its faces and endings, and with D3 chose the arrangement, and but for magnetic metals and some other magnets set the film's thinning and inner displacements and each slab's far face, which DFT holds as they are. r²SCAN+rVV10 in our DFT code (PAW, 480 eV, dipole correction) relaxed up to 6 Å on each side of the interface, and the same atoms of each slab alone, for up to three pairs of endings. The values are those of the pair with the highest work of separation less the cost of its two cuts, which is the potential's less what the bare slabs gain in DFT.", "check_against_measurements": {"summary": "The works were compared with published values for 30 pairs. The 6 pairs of solid elements, whose values rest on estimated surface energies, were 0.27 J/m² off (root mean square), but the 24 of a metal on a carbide, nitride or boride, mostly measured as liquid drops and then raised by 28% (the median by which the solid metals' calculated surface energies exceed their liquids' measured surface tensions), were 1.3 J/m² too high on average, and their differences hardly beat predicting none (1.15 against 1.26 J/m²). The work functions of 41 faces, nearly all of elements, were 0.31 eV off, and 0.11 eV too low on average. Works between other compounds, and the distance, are unchecked. About a fifth of the library was added after this comparison: most of its magnets, ordered alloys and semimetals, every crystal of over 24 atoms, and those with Pr, Nd or a noble gas.", "properties": {"work of separation": {"bar": "missed, with an error in a change of 1.18 J/m², against a bar of 0.45 and 1.44 for predicting no change", "least_change_taken_as_resolved": "1.45 J/m²"}, "contact potential": {"bar": "missed, with an error in a change of 0.41 eV, against a bar of 0.30 and 0.82 for predicting no change", "least_change_taken_as_resolved": "0.45 eV"}}}, "warnings": ["r²SCAN often makes a magnetic metal's moments too large, as it may Co₂MnSn's.", "Nothing tests how far the two crystals would react in time, or whether this interface could be grown. Other faces, endings or oxygen contents can give very different values."], "substrate": {"formula": "ZrSi", "space_group": "Cmcm", "lattice_lengths_A": [3.763, 9.933, 3.751], "face": "(010)", "cells_in_the_ending": 1, "outer_planes_before_relaxing": "Si, Zr at 0.7 Å, Zr at 2.7 Å", "on_the_relaxed_bare_face": "each element's outermost atom lies at a depth of 0.0 Å for Si and 0.5 Å for Zr", "bare_work_function_eV": 4.54}, "film": {"formula": "Co2MnSn", "space_group": "Fm-3m", "lattice_lengths_A": [5.935, 5.935, 5.935], "face": "(100)", "cells_in_the_ending": 1, "outer_planes_before_relaxing": "Co₂, MnSn at 1.5 Å, Co₂ at 3.0 Å", "on_the_relaxed_bare_face": "each element's outermost atom lies at a depth of 0.0 Å for Co, 1.6 Å for Sn and 1.6 Å for Mn", "note": "The lattice lengths are the unstrained crystal's, and the bare levels the strained film's.", "bare_work_function_eV": 4.3}, "fit": "4 cells of Co₂MnSn(100) on 5 of ZrSi(010), with [01-1] along [10-2], in 70.6 Å² and 124 atoms; the film is strained by +0.2% and −0.1% in the plane and −0.1% along its normal", "values": {"work_of_separation_J_per_m2": 3.78, "shortest_distance_across_A": 2.14, "contact_potential_eV": -0.24}, "standard_errors": {}, "definitions": {"work_of_separation_J_per_m2": "The energy to part the interface into two relaxed slabs, with the film still strained.", "shortest_distance_across_A": "The shortest distance between an atom of the substrate and one of the film.", "contact_potential_eV": "The film's work function less the substrate's, on the bare faces that join."}, "search": ["the learned potential PET-MAD, with D3's dispersion, relaxed 32 placings of 2 pairs of endings, and has a work of separation of 3.80 J/m² for this one", "ZrSi ends, before relaxing and in one cell of its face, in Si, Zr at 0.7 Å, Zr at 2.7 Å", "Co₂MnSn ends, before relaxing and in one cell of its face, in Co₂, MnSn at 1.5 Å, Co₂ at 3.0 Å", "the potential has no spin, and was given Ni in place of Co and Cr in place of Mn", "in the search, magnetic Co₂MnSn kept its bulk's structure throughout"], "other_endings": ["in the same DFT with Co₂MnSn ending in MnSn, Co₂ at 1.5 Å, MnSn at 3.0 Å, which ranks 2.10 J/m² behind: contact potential −0.46 eV and work of separation 1.72 J/m², with a bare work function of 4.09 eV for Co₂MnSn and Mn–Si nearest across (its joined cell's furthest atom, of Mn, moved 0.16 Å)"], "bonding": "shortest distance across 2.14 Å (Co–Si, the film's atom first); contacts within 1.17 times their covalent radii and 0.7 Å of both atoms' shortest: Co–Si 17.0 per nm² at 2.14–2.40 Å, Co–Zr 5.7 per nm² at 2.51–2.52 Å, Mn–Si 1.4 per nm² at 2.69 Å", "magnetism": ["bulk Co₂MnSn is ferromagnetic, with 1.0 µB on Co and 3.4 µB on Mn and 5.2 µB for each formula unit, which came lowest from 10 collinear starts in VASP's r²SCAN before it was relaxed, by 96 meV for each magnetic atom; longer and non-collinear orders weren't tried, and the real crystal's may differ", "in our DFT code's spheres, which differ from VASP's, its magnetic atoms nearest the interface have 1.0 µB on Co, against 1.9 µB on Co at the bare face; inside the slab they have 1.1 µB on Co and 3.4 µB on Mn", "with spins started as in the bulk, the joined cell has 88.0 µB, and its parts 96.3"], "moments_of_the_structures_atoms_bohr_magnetons": [0.0, -0.0, 0.0, 0.0, 0.0, 0.0, -0.0, 0.0, 0.0, -0.02, -0.03, -0.01, 0.0, 0.0, 0.01, 0.0, 0.0, 0.0, -0.0, 0.0, 0.0, -0.02, -0.08, -0.01, 0.0, -0.0, 0.0, 0.0, -0.0, 0.0, 0.0, 0.0, 0.0, -0.02, -0.03, -0.01, 0.0, -0.0, 0.0, 0.0, 0.0, 0.0, -0.01, 0.0, 0.0, 0.05, -0.03, -0.03, 0.0, 0.0, 0.0, 0.0, 0.0, 0.01, -0.01, 0.0, 0.0, -0.02, -0.03, -0.01, 3.91, -0.05, 1.29, 1.29, 3.37, -0.06, 1.09, 1.09, 3.38, -0.06, 1.09, 1.09, 3.44, -0.05, 1.03, 1.03, 3.91, -0.05, 1.29, 1.29, 3.38, -0.06, 1.09, 1.09, 3.38, -0.05, 1.09, 1.05, 3.59, -0.05, 1.01, 1.03, 3.91, -0.05, 1.29, 1.29, 3.38, -0.06, 1.09, 1.1, 3.38, -0.05, 1.04, 1.09, 3.59, -0.05, 1.03, 1.02, 3.91, -0.04, 1.29, 1.29, 3.38, -0.06, 1.09, 1.1, 3.38, -0.06, 1.04, 1.05, 3.25, -0.05, 1.01, 1.01], "structure": {"cell_A": [[-7.501, 3.763, 0.0], [-3.751, -7.526, 0.0], [0.0, 0.0, 38.4]], "symbols": "Si Zr Zr Si Si Zr Zr Si Si Zr Zr Si Si Zr Zr Si Si Zr Zr Si Si Zr Zr Si Si Zr Zr Si Si Zr Zr Si Si Zr Zr Si Si Zr Zr Si Si Zr Zr Si Si Zr Zr Si Si Zr Zr Si Si Zr Zr Si Si Zr Zr Si Mn Sn Co Co Mn Sn Co Co Mn Sn Co Co Mn Sn Co Co Mn Sn Co Co Mn Sn Co Co Mn Sn Co Co Mn Sn Co Co Mn Sn Co Co Mn Sn Co Co Mn Sn Co Co Mn Sn Co Co Mn Sn Co Co Mn Sn Co Co Mn Sn Co Co Mn Sn Co Co", "substrate_atoms": 60, "positions_from_the_learned_potential_A": [[-6.57, -3.76, 6.54], [-4.69, -1.88, 7.05], [-6.56, -3.76, 9.24], [-4.69, -1.88, 9.84], [-6.56, -1.88, 11.4], [-4.69, -3.76, 12.07], [-6.56, -1.88, 14.15], [-4.69, -3.76, 14.82], [-6.56, -3.77, 16.36], [-4.68, -1.88, 16.98], [-6.47, -3.69, 19.13], [-4.54, -1.94, 19.61], [-6.57, -0.0, 6.54], [-4.69, 1.88, 7.05], [-6.56, -0.0, 9.24], [-4.69, 1.88, 9.84], [-6.56, 1.88, 11.4], [-4.69, 0.0, 12.07], [-6.56, 1.88, 14.15], [-4.69, 0.0, 14.82], [-6.56, 0.0, 16.41], [-4.69, 1.89, 16.98], [-6.56, 0.0, 19.34], [-4.62, 2.03, 19.61], [-2.81, -3.76, 6.54], [-0.94, -1.88, 7.05], [-2.81, -3.76, 9.24], [-0.94, -1.88, 9.84], [-2.81, -1.88, 11.4], [-8.44, 0.0, 12.07], [-2.81, -1.88, 14.15], [-8.44, 0.0, 14.82], [-2.82, -3.78, 16.36], [-0.94, -1.88, 16.98], [-2.75, -3.85, 19.13], [-1.08, -1.81, 19.62], [-2.81, -0.0, 6.54], [-4.69, -5.65, 7.05], [-2.81, -0.0, 9.24], [-4.69, -5.64, 9.84], [-6.56, -5.64, 11.4], [-0.94, 0.0, 12.07], [-6.56, -5.64, 14.15], [-0.94, 0.0, 14.82], [-2.81, 0.01, 16.36], [-4.69, -5.64, 17.1], [-2.88, 0.1, 19.12], [-4.69, -5.64, 20.23], [-10.32, -3.76, 6.54], [-8.44, -1.88, 7.05], [-10.31, -3.76, 9.24], [-8.44, -1.88, 9.84], [-2.81, -5.64, 11.4], [-8.44, -3.76, 12.07], [-2.81, -5.64, 14.15], [-8.44, -3.76, 14.82], [-10.32, -3.75, 16.36], [-8.43, -1.89, 16.98], [-10.4, -3.82, 19.12], [-8.5, -2.02, 19.61], [-7.5, 2.82, 31.86], [-4.69, -5.65, 31.86], [-10.31, -2.82, 30.38], [-1.87, -0.0, 30.38], [-4.69, -5.65, 28.9], [-7.5, 2.82, 28.9], [-1.87, -0.0, 27.41], [-10.31, -2.82, 27.41], [-7.5, 2.82, 25.93], [-4.69, -5.65, 25.93], [-10.31, -2.82, 24.45], [-1.87, -0.0, 24.45], [-4.69, -5.65, 22.97], [-7.5, 2.82, 22.97], [-1.87, -0.0, 21.48], [-10.31, -2.82, 21.48], [-3.75, 0.94, 31.86], [-8.44, -3.76, 31.86], [-6.56, -4.71, 30.38], [-5.62, 1.88, 30.38], [-8.44, -3.76, 28.9], [-3.75, 0.94, 28.9], [-5.62, 1.88, 27.41], [-6.56, -4.71, 27.41], [-3.75, 0.94, 25.93], [-8.44, -3.76, 25.93], [-6.56, -4.71, 24.45], [-5.62, 1.88, 24.45], [-8.44, -3.76, 22.97], [-3.75, 0.94, 22.97], [-5.62, 1.88, 21.48], [-6.56, -4.71, 21.48], [-9.37, -0.94, 31.86], [-2.81, -1.88, 31.86], [-8.44, 0.94, 30.38], [-3.75, -3.76, 30.38], [-2.81, -1.88, 28.9], [-9.37, -0.94, 28.9], [-3.75, -3.76, 27.41], [-8.44, 0.94, 27.41], [-9.37, -0.94, 25.93], [-2.81, -1.88, 25.93], [-8.44, 0.94, 24.45], [-3.75, -3.76, 24.45], [-2.81, -1.88, 22.97], [-9.37, -0.94, 22.97], [-3.75, -3.76, 21.48], [-8.44, 0.94, 21.48], [-5.62, -2.82, 31.86], [-6.56, -0.0, 31.86], [-4.69, -0.94, 30.38], [-7.5, -1.88, 30.38], [-6.56, -0.0, 28.9], [-5.62, -2.82, 28.9], [-7.5, -1.88, 27.41], [-4.69, -0.94, 27.41], [-5.62, -2.82, 25.93], [-6.56, -0.0, 25.93], [-4.69, -0.94, 24.45], [-7.5, -1.88, 24.45], [-6.56, -0.0, 22.97], [-5.62, -2.82, 22.97], [-7.5, -1.88, 21.48], [-4.69, -0.94, 21.48]], "relaxed_positions_A": [[-6.57, -3.76, 6.54], [-4.69, -1.88, 7.05], [-6.56, -3.76, 9.24], [-4.69, -1.88, 9.84], [-6.56, -1.88, 11.4], [-4.69, -3.76, 12.07], [-6.56, -1.88, 14.15], [-4.69, -3.76, 14.82], [-6.56, -3.77, 16.37], [-4.68, -1.89, 17.01], [-6.43, -3.69, 19.13], [-4.52, -1.97, 19.73], [-6.57, -0.0, 6.54], [-4.69, 1.88, 7.05], [-6.56, -0.0, 9.24], [-4.69, 1.88, 9.84], [-6.56, 1.88, 11.4], [-4.69, 0.0, 12.07], [-6.56, 1.88, 14.15], [-4.69, 0.0, 14.82], [-6.56, 0.0, 16.45], [-4.69, 1.9, 17.01], [-6.56, 0.0, 19.42], [-4.6, 2.05, 19.72], [-2.81, -3.76, 6.54], [-0.94, -1.88, 7.05], [-2.81, -3.76, 9.24], [-0.94, -1.88, 9.84], [-2.81, -1.88, 11.4], [-8.44, 0.0, 12.07], [-2.81, -1.88, 14.15], [-8.44, 0.0, 14.82], [-2.81, -3.77, 16.37], [-0.95, -1.87, 17.01], [-2.73, -3.89, 19.13], [-1.1, -1.79, 19.73], [-2.81, -0.0, 6.54], [-4.69, -5.65, 7.05], [-2.81, -0.0, 9.24], [-4.69, -5.64, 9.84], [-6.56, -5.64, 11.4], [-0.94, 0.0, 12.07], [-6.56, -5.64, 14.15], [-0.94, 0.0, 14.82], [-2.81, 0.01, 16.37], [-4.69, -5.64, 17.04], [-2.89, 0.13, 19.13], [-4.69, -5.64, 20.21], [-10.32, -3.76, 6.54], [-8.44, -1.88, 7.05], [-10.31, -3.76, 9.24], [-8.44, -1.88, 9.84], [-2.81, -5.64, 11.4], [-8.44, -3.76, 12.07], [-2.81, -5.64, 14.15], [-8.44, -3.76, 14.82], [-10.32, -3.75, 16.37], [-8.43, -1.9, 17.01], [-10.44, -3.83, 19.12], [-8.52, -2.05, 19.72], [-7.5, 2.82, 31.82], [-4.69, -5.65, 31.82], [-10.31, -2.82, 30.34], [-1.87, -0.0, 30.34], [-4.69, -5.65, 28.85], [-7.5, 2.82, 28.85], [-1.87, -0.0, 27.37], [-10.31, -2.82, 27.37], [-7.49, 2.82, 25.89], [-4.69, -5.65, 25.88], [-10.3, -2.8, 24.39], [-1.84, -0.01, 24.39], [-4.69, -5.65, 22.9], [-7.46, 2.85, 22.94], [-1.64, -0.07, 21.3], [-10.24, -2.58, 21.3], [-3.75, 0.94, 31.82], [-8.44, -3.77, 31.82], [-6.56, -4.71, 30.34], [-5.62, 1.88, 30.34], [-8.44, -3.77, 28.85], [-3.75, 0.94, 28.85], [-5.62, 1.88, 27.37], [-6.56, -4.71, 27.37], [-3.74, 0.93, 25.89], [-8.44, -3.77, 25.88], [-6.57, -4.74, 24.39], [-5.61, 1.88, 24.41], [-8.44, -3.77, 22.83], [-3.72, 0.9, 22.94], [-5.76, 1.78, 21.5], [-6.64, -4.94, 21.3], [-9.38, -0.94, 31.82], [-2.81, -1.88, 31.82], [-8.44, 0.94, 30.34], [-3.75, -3.77, 30.34], [-2.81, -1.88, 28.85], [-9.38, -0.94, 28.85], [-3.75, -3.77, 27.37], [-8.44, 0.94, 27.37], [-9.38, -0.94, 25.89], [-2.81, -1.88, 25.88], [-8.44, 0.95, 24.41], [-3.78, -3.75, 24.39], [-2.81, -1.88, 22.83], [-9.4, -0.9, 22.94], [-3.99, -3.69, 21.3], [-8.34, 0.81, 21.5], [-5.62, -2.82, 31.82], [-6.56, -0.0, 31.82], [-4.69, -0.94, 30.34], [-7.5, -1.88, 30.34], [-6.56, -0.0, 28.85], [-5.62, -2.82, 28.85], [-7.5, -1.88, 27.37], [-4.69, -0.94, 27.37], [-5.63, -2.83, 25.89], [-6.56, -0.0, 25.89], [-4.68, -0.96, 24.41], [-7.51, -1.89, 24.41], [-6.56, -0.0, 23.02], [-5.67, -2.85, 22.94], [-7.36, -1.79, 21.5], [-4.79, -0.81, 21.5]], "largest_force_eV_per_A": 0.07}, "run_times": ["structure search with the learned potential PET-MAD and D3 (124 atoms): 139 s on 16 vCPUs (AMD EPYC).", "r²SCAN+rVV10 relaxation of a slab in our DFT code, 5 runs (60 to 124 atoms): 28 to 1,396 s each on 16 vCPUs (AMD EPYC).", "r²SCAN+rVV10 single point of a slab in our DFT code, 2 runs (124 atoms): 362 to 663 s each on 60 vCPUs (AMD EPYC).", "r²SCAN+rVV10 single point of a slab in our DFT code, 3 runs (60 to 64 atoms): 43 to 257 s each on 16 vCPUs (AMD EPYC)."]}